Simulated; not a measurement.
{"formula": "C10H6F3LiN6", "space_group": "P-1", "property": "effective masses", "method": {"name": "r²SCAN+rVV10 without spin–orbit coupling or phonons, as the bare bands' conductivity masses, averaged over each edge's carriers at 300 K", "program": "The DFT code and BoltzTraP2 26.3.1"}, "notes": ["A carrier's mass is the harmonic mean over directions.", "The distance to the next band is the least at one k-point, among the states within 0.1 eV of the edge.", "A density-of-states mass gives the effective density of states at 300 K, and can lie under the conductivity mass where a band isn't parabolic.", "Values are capped at 50 mₑ. A heavier mass is only rough, and the interpolation's noise can make it far too light.", "Coordinates of k are in the reciprocal axes of the conventional cell.", "The remaining notes are on the crystal's structure and ground state.", "In a crystal of molecules, the gap in r²SCAN+rVV10 was typically 35 to 45% narrower than by G₀W₀ in our tests."], "structure": {"cell": {"a": 8.336, "b": 8.564, "c": 10.082, "alpha": 99.86, "beta": 100.43, "gamma": 114.91}, "sites": [["Li", "2i", 0.2334, 0.4598, 0.256], ["C", "2i", 0.1422, 0.8826, 0.4746], ["C", "2i", 0.1643, 0.6044, 0.7501], ["C", "2i", 0.1582, 0.0604, 0.8575], ["C", "2i", 0.1985, 0.2073, 0.9741], ["C", "2i", 0.2931, 0.8315, 0.1439], ["C", "2i", 0.3178, 0.0096, 0.5643], ["C", "2i", 0.3365, 0.6004, 0.7574], ["C", "2i", 0.3591, 0.2719, 0.4692], ["C", "2i", 0.4133, 0.1896, 0.5644], ["C", "2i", 0.4354, 0.8599, 0.2718], ["N", "2i", -0.0039, 0.788, 0.3992], ["N", "2i", 0.0263, 0.6064, 0.7455], ["N", "2i", 0.2309, 0.3244, 0.068], ["N", "2i", 0.3112, 0.3357, 0.3886], ["N", "2i", 0.4169, 0.9797, 0.6696], ["N", "2i", 0.4276, 0.727, 0.3286], ["H", "2i", 0.036, 0.9412, 0.8556], ["H", "2i", 0.1315, 0.0959, 0.7597], ["H", "2i", 0.2736, 0.0301, 0.8668], ["H", "2i", 0.331, 0.5303, 0.6544], ["H", "2i", 0.3587, 0.5291, 0.833], ["H", "2i", 0.4489, 0.7367, 0.7883], ["F", "2i", 0.1511, 0.6671, 0.1035], ["F", "2i", 0.2267, 0.9504, 0.1632], ["F", "2i", 0.3665, 0.8562, 0.0348]], "relaxed_in": "r²SCAN+rVV10", "starting_structure": "a measured one from the Crystallography Open Database"}, "values": {"electron_mass_mₑ": 26, "electron_masses_by_direction_mₑ": {"at 3° from a": 11, "at 16° from c": 49, "at 10° from the normal to the ac plane": "over 50"}, "electron_density_of_states_mass_mₑ": 13, "effective_density_of_conduction_states_at_300_K_per_cm3": 1.2e+21, "conduction_bottom_at": "Γ", "distance_to_the_next_conduction_band_eV": 0.08, "hole_mass_mₑ": 17, "hole_masses_by_direction_mₑ": {"along a": 5.9, "at 26° from [01−1]": "over 50", "at 17° from the normal to the ab plane": "over 50"}, "hole_density_of_states_mass_mₑ": 13, "effective_density_of_valence_states_at_300_K_per_cm3": 1.2e+21, "valence_top_at": "zone-boundary point k = (0, 0.5, 0)", "distance_to_the_next_valence_band_eV": 0.09}, "ground_state": {"method": "r²SCAN+rVV10", "program": "dft", "energy_above_hull_meV_per_atom": 373, "magnetic_order": "none"}, "notes_on_the_results": {"notes": ["Electrons, whose edge lies at Γ: 11.3 mₑ at 3° from a, 49.3 at 16° from c and 140 at 10° from the normal to the ac plane, with a harmonic mean of 25.9. Their density-of-states mass, with all bands and valleys, is 12.9 mₑ. At the edge's own wavevector, the next band lies 0.25 eV higher. Among the states within 0.1 eV of the edge, that vertical distance falls to about 0.08 eV.", "The valence band comes within 0.02 eV of its top at Γ too.", "Holes, whose edge lies at the zone-boundary point k = (0, 0.5, 0): 5.89 mₑ along a, 520 at 26° from [01−1] and 700 at 17° from the normal to the ab plane, with a harmonic mean of 17.3. Their band comes within 0.02 eV of that edge at Γ, where the gap counts as direct. Their density-of-states mass, with all bands and valleys, is 12.9 mₑ. At the edge's own wavevector, the next band lies 0.24 eV lower. Among the states within 0.1 eV of the edge, that vertical distance falls to about 0.09 eV.", "The remaining notes are on the crystal's structure and ground state.", "Its volume ends 7% smaller than in the measured structure from which it began. The calculation leaves out thermal and zero-point expansion."], "on_the_method": {"known_error": "We have no test on crystals of molecules or on bands as narrow as its electrons' and holes', whose masses depend strongly on the functional, and whose real carriers often hop as small polarons."}}, "run_times": {"this_property": ["r²SCAN+rVV10 single point with band energies, 5 runs (52 atoms, 18 k-points): from 6 s (bands at 1 k-point) to 83 s (bands at 320 k-points) on 16 vCPUs, summing to 3.5 min.", "BoltzTraP2, band interpolation and Boltzmann transport (52 atoms, 4 bands, 178 irreducible k-points): 2 s on 4 vCPUs (AMD EPYC).", "Together these used 56 vCPU-minutes."]}}